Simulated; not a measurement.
{"formula": "Ba3Pd4P4", "space_group": "Pmmm", "property": "orbital make-up of the electronic states", "method": {"name": "r²SCAN, with Löwdin's projections of the states", "program": "our DFT code", "known_error": "In our tests on 61 crystals, our DFT code and VASP agreed within 0.05 eV on a centre and 1 point on a share nine times in ten, but another choice of orbitals often changes a share by 10 to 60% of itself, and typically moves a centre by 0.1 eV, or by 0.3 for an early metal's d and 0.7 for a metal's p."}, "notes": ["Our DFT code projects the states on free atoms' orbitals, made orthogonal by Löwdin's method, and our own script averages over energy, so counts and shares are approximate.", "A shell's centre is the mean energy of the middle 80% of its filled states, over all its element's atoms, and its marks are the means around their 10% and 90% points. Its count includes its share of the bonds, so a formally empty shell has one too.", "Energies are from the Fermi level, and states are counted down to −12 eV, or −17 for Ba 5p and P 3p. A shell may have gaps between its marks, so its centre is a mean and needn't be a level. Weight in a distant band can pull a mark far out, and the centre too.", "Densities of states are of both spins, and are converged to about 5%, except beside narrow peaks and in dips. Those at the Fermi level are averaged over about 0.1 eV, so beside a steep edge they take in its tail.", "The rest of the states lies in shells that aren't named, such as most elements' outer s, or in no orbital, as between the atoms. Most metals' empty p shells aren't projected on, so their neighbours' counts and shares take in part of that weight.", "The empty d shell of Ba is projected on for the shares, and not for the counts.", "The d shell of Ba is wide enough to take in part of the neighbours' states, so its weight at the Fermi level can be too high.", "These states are calculated without spin–orbit coupling, which would split Ba 5p."], "structure": {"cell": {"a": 4.261, "b": 4.514, "c": 12.392}, "sites": [["Ba", "1a", 0, 0, 0], ["Ba", "2s", 0.5, 0, 0.2948], ["Pd", "1c", 0, 0, 0.5], ["Pd", "1h", 0.5, 0.5, 0.5], ["Pd", "2r", 0, 0.5, 0.1921], ["P", "2r", 0, 0.5, 0.3934], ["P", "2t", 0.5, 0.5, 0.0931]], "relaxed_in": "r²SCAN", "starting_structure": "a calculated one from the Open Quantum Materials Database"}, "values": {"filled_shells": {"Ba 5p": {"electrons_per_atom": 6.0, "centre_eV": -13.21, "lower_mark_eV": -13.7, "upper_mark_eV": -11.6}, "Pd 4d": {"electrons_per_atom": 9.4, "centre_eV": -2.99, "lower_mark_eV": -4.7, "upper_mark_eV": -1.5}, "P 3p": {"electrons_per_atom": 4.0, "centre_eV": -3.23, "lower_mark_eV": -6.5, "upper_mark_eV": -0.6}}, "states_at_the_fermi_level_per_eV_per_atom": 0.29, "mean_states_per_eV_per_atom_in_ranges_from_the_fermi_level": {"−1.5 to 0 eV": 0.56, "−0.3 to 0 eV": 0.32, "0 to 0.3 eV": 0.27, "0 to 1.5 eV": 0.27}, "shares_at_the_fermi_level_percent": {"P 3p": 48, "Pd 4d": 21, "Ba 5d": 21, "the rest": 10}, "states_at_the_fermi_level_per_eV_per_atom_of_its_element": {"Ba 5d": 0.22, "Pd 4d": 0.17, "P 3p": 0.38}}, "ground_state": {"method": "r²SCAN", "program": "our DFT code", "energy_above_hull_meV_per_atom": 28, "magnetic_order": "none"}, "notes_on_the_results": {"notes": ["Within 1.5 eV of the Fermi level the density of states, per eV and atom and averaged over about 0.1 eV, is highest (0.83) at −0.65 eV. Within 1.5 eV of the Fermi level it is lowest (0.11) at +0.65 eV."]}, "run_times": {"this_property": ["Our DFT code, r²SCAN single point with density of states, 2 runs (11 atoms, 192 k-points, 1,440-point k-mesh for the density of states): 34 to 39 s each on 16 vCPUs (AMD EPYC).", "Of these, the runs added for the analysis of the shells (methods run: r²SCAN) used 9.1 vCPU-minutes.", "Of these, the runs added for the analysis of the Fermi level (methods run: r²SCAN) used 10 vCPU-minutes.", "A calculation may also rest on runs that weren't added for it."]}}